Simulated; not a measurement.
{"formula": "Hf3TaAl8", "space_group": "R3m", "property": "plasma frequency and Fermi velocity", "method": {"name": "r²SCAN", "program": "The DFT code and BoltzTraP2 26.3.1", "known_error": "In our tests on 28 metals, its plasma frequencies missed the measured ones by 13% in the median and were mostly too high, most of all in the magnets Fe and FeSn, at 1.7 and 2.6 times the measured."}, "notes": ["BoltzTraP2 interpolated the bands from 826 irreducible k-points. The sums over the Fermi surface are at 300 K, without spin–orbit coupling. The plasma frequency is Drude's, unscreened. All electrons are taken to have one mean free path λ, which isn't calculated. Correlations that make electrons heavier are left out."], "values": {"plasma_frequency_eV": 3.53, "rms_fermi_velocity_1e5_m_per_s": 4.2, "resistivity_times_mean_free_path_1e-16_ohm_m2": 18.5, "lowest_plasma_frequency_eV": 3.46, "highest_plasma_frequency_eV": 3.66, "resistivity_times_mean_free_path_along_best_axis_1e-16_ohm_m2": 17.6, "resistivity_times_mean_free_path_along_worst_axis_1e-16_ohm_m2": 18.9}, "structure": {"cell": {"a": 5.212, "c": 25.545}, "sites": [["Hf", "3a", 0, 0, 0], ["Hf", "3a", 0, 0, 0.1262], ["Hf", "3a", 0, 0, 0.503], ["Ta", "3a", 0, 0, 0.6257], ["Al", "3a", 0, 0, 0.3135], ["Al", "3a", 0, 0, 0.8138], ["Al", "9b", 0.1668, 0.8332, 0.3965], ["Al", "9b", 0.1665, 0.8335, 0.8975]], "relaxed_in": "r²SCAN", "starting_structure": "a calculated one from the Alexandria database"}, "ground_state": {"method": "r²SCAN", "program": "dft", "energy_above_hull_meV_per_atom": 34, "magnetic_order": "none"}, "notes_on_the_results": {"notes": ["The plasma frequency is 3.46 eV in the ab plane and 3.66 along c, with a root mean square of 3.53. On their own k-mesh, these sums have 0.45 states per eV and atom at the Fermi level.", "The resistivity times λ is 18.9 × 10⁻¹⁶ Ω m² in the ab plane and 17.6 along c, with a harmonic mean of 18.5."]}, "run_times": {"this_property": ["r²SCAN single point with band energies (12 atoms, 256 k-points, bands at 48 k-points): 25 s on 4 vCPUs (AMD EPYC).", "r²SCAN single point with band energies, 6 runs (12 atoms, 256 k-points): from 19 s (bands at 290 k-points) to 30 s (bands at 320 k-points) on 16 vCPUs, summing to 2.6 min.", "BoltzTraP2, band interpolation and Boltzmann transport, 4 runs (12 atoms, 5 bands): from 4 s (48 irreducible k-points) to 7 s (826 irreducible k-points) on 4 vCPUs (Intel Xeon), summing to 19 s.", "Together these used 44 vCPU-minutes."]}}